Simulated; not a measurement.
{"formula": "RbNaFe2I8", "space_group": "P-3", "property": "band gap", "method": {"name": "HSE06, without phonons or spin–orbit coupling, but for the values that name the coupling", "program": "dft", "known_error": "In our tests on 44 magnetic insulators of 3d metals, HSE06 missed the measured gap, mostly an edge of absorption, by 0.7 eV on average, and was usually too wide."}, "notes": ["Whether the gap is direct is judged in the zone of the magnetic cell, which is twice as large as the crystal's primitive cell and folds its bands.", "That is with the moments along c, and is only an estimate, since a magnet's band edges may be other states in the two methods.", "The remaining notes are on the crystal's structure and ground state.", "r²SCAN+U+rVV10 can choose the wrong magnetic order, or give one to a crystal that really has none."], "caution": "The crystal's structure or ground state is in some doubt; see the notes after the results.", "values": {"band_gap_eV": 2.33, "gap_type": "indirect, but nearly direct", "least_direct_gap_eV": 2.36, "band_gap_with_spin_orbit_eV": 2.15, "sizes_of_the_largest_moments_within_atomic_spheres_μB": {"Fe": 3.88, "I": 0.13}}, "structure": {"cell": {"a": 7.294, "c": 10.519}, "sites": [["Rb", "1a", 0, 0, 0], ["Na", "1b", 0, 0, 0.5], ["Fe", "2d", "1/3", "2/3", 0.2449], ["I", "2d", "1/3", "2/3", 0.0024], ["I", "6g", -0.0067, 0.3371, 0.3179]], "relaxed_in": "r²SCAN+U+rVV10 (U = 2.5 eV on Fe)", "starting_structure": "a calculated one from the Alexandria database"}, "ground_state": {"method": "r²SCAN+U+rVV10", "program": "dft", "energy_above_hull_meV_per_atom": 61, "band_gap_eV": 1.59, "band_gap_with_spin_orbit_eV": 1.41, "magnetic_order": "antiferromagnetic"}, "notes_on_the_results": {"notes": ["The gap with spin–orbit coupling is HSE06's, less the 0.18 eV that the coupling takes from the gap in r²SCAN+U+rVV10 on this structure.", "The remaining notes are on the crystal's structure and ground state.", "In its magnetic order, a distortion shifts atoms by up to 0.01 Å, which is averaged out in the structure that is given.", "The ground state's band edges weren't searched for again with spin–orbit coupling, so its gap with that may be too wide."]}, "run_times": {"this_property": ["HSE06 single point with band energies (24 atoms, 6 k-points, bands at 9 k-points, spin-polarised): 2.4 min on 32 vCPUs (AMD EPYC)."]}}